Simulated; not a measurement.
{"step": "Ir(Cp)* → Ir* + (Cp)*", "abbreviations": {"Cp": "cyclopentadienyl, C5H5"}, "face": "Ir(111)", "about": "Part of a network of reactions for the thermal atomic layer deposition of Ir on itself. The slab was cut from the crystal at rev-vdW-DF2's lattice (a = 3.859 Å), and is 11.1 Å thick, with its lowest 67% of atoms held. In rev-vdW-DF2's tests of this slab with Cl, CO and an adatom, a finer k-mesh than the energies' moved an energy of adsorption by up to 0.02 eV (1.0%), a wider cell (where the site was the same) by 0.05 eV (2.3%), and more held layers by 0.06 eV (2.9%), where the percentages are of those energies' mean size.", "method": "Plane-wave PAW DFT in our DFT code. rev-vdW-DF2 made the structures and vibrations, from starts that learned potentials proposed, and r²SCAN+rVV10, optB88-vdW and RPBE are single points on those structures. optB88-vdW is close kin to rev-vdW-DF2, so their agreement shows little, and RPBE has no dispersion, so it binds large fragments too weakly. A star marks what is adsorbed. Each fragment is alone in its cell on a clean face, where a film that grows is crowded and rough. Energies are electronic, with no zero-point energy unless they say so. The slab is Ir96, with its lowest 64 atoms held, in a cell of 1.03 nm² by 30 Å, with a dipole correction. Its k-mesh is 2×2 shifted for structures and 3×3 shifted for energies, which are extrapolated from a Gaussian smearing of 0.2 eV. Each energy had a search for lower electronic states. rev-vdW-DF2's also tested for a magnet, and the other methods have spin only where it found one. Wavenumbers are with the slab held still, so by the reduced mass the stretch of a bond to one of its atoms is too low, by up to about half where that atom is much the lighter. Reactants and products are each at their lowest found, and apart, from runs that aren't among those timed here. Atoms count as bonded within 1.22 times the sum of their covalent radii plus 0.1 Å, and hollows of different stacking aren't told apart.", "search": "The learned potential PET-MAD began 32 scans, and refined the lowest. Another learned potential climbed from 32 copies of the lowest tops. DFT tried 2 of the lowest paths, and a lower one may exist. Moves between sites and conformers are taken to be faster than the step. One calculator jumped between all these structures, which is the likely cause of any warning on its trajectory's energy.", "known_errors": ["Against 15 barriers of small molecules on Ru, Rh, Ir and NiAl, derived from measurements (three are those of functionals that match molecular beams, one of them RPBE), the mean absolute error was 0.41 eV (46% of the mean size) in rev-vdW-DF2, 0.50 (55%) in r²SCAN+rVV10, 0.35 (39%) in optB88-vdW and 0.16 (18%) in RPBE. On average rev-vdW-DF2 put the 7 from the gas 0.56 eV (77%) too low, the 5 splittings on the surface 0.29 eV (31%) too low and the 3 recombinations 0.28 eV (22%) too high. In rev-vdW-DF2, 29 differences between them of over 0.2 eV (0.87 on average) were 58% off, and 86% had the right sign. So rev-vdW-DF2 missed our pass mark (0.2 eV and 25%, with differences under 50% off and 85% right in sign). RPBE met it. Trends between faces are barely tested. No measured case had a halogen, a precursor or a large ligand, or was on Mo or a silicide.", "In all 26 whole reactions that were checked against tabulated enthalpies (of metal halides, carbonyls and RuO₄), all four methods put the way from the gaseous precursor to the film too far uphill, by a mean 1.6 to 1.9 eV a molecule (47% to 57% of the mean size). Their spread doesn't show this error, and how it's shared among the steps is unknown.", "A random 162 steps were searched again on PET-MAD alone, about three times as hard and from another seed. In rev-vdW-DF2 its top was over 0.1 eV lower (about 14% of a typical barrier) in 24, and that much higher in 11. Only 10 of the lower ones were converged saddles that lead to the products, and those were at most 0.5 eV lower.", "As a test of the program alone, VASP made r²SCAN+rVV10 single points on the same structures for 1099 steps of smaller fragments without spin. Its barriers differed from our DFT code's by a mean 0.004 eV (0.6% of their mean size), and by at most 0.03."], "outcome": "The top is a saddle that was converged on DFT's forces, with a negative curvature along its mode. DFT relaxations from its two sides gave the structures before and after it. Those could stop at 0.05 eV/Å, so either may be a shelf and no true minimum. It's the highest point of a path of several stages, not all of which DFT followed.", "top_above_the_reactants_eV": {"rev-vdW-DF2": 1.16, "r²SCAN+rVV10": 1.19, "optB88-vdW": 1.24, "RPBE": 1.9, "range": "0.74 eV, 54% of their mean size (0.08 eV without RPBE)"}, "reaction_energy_eV": {"rev-vdW-DF2": 0.58, "r²SCAN+rVV10": 0.58, "optB88-vdW": 0.65, "RPBE": 1.27, "range": "0.69 eV, 90% of their mean size (0.07 eV without RPBE)", "signs": "agree"}, "rates": {"about": "By transition-state theory, at kT/h over the highest in free energy of the top and the two sides, with no tunnelling, diffusion or count of equivalent paths. Where two fragments meet, a constant is per site, and is to be multiplied by both coverages. The adsorbate's atoms vibrate harmonically on a rigid slab, with imaginary modes and those under 50 cm⁻¹ raised to that, which understates the entropy of what is loosely bound.", "°C": [200, 300, 400], "forward": {"rev-vdW-DF2_zero_point_change_to_the_top_eV": -0.08, "rev-vdW-DF2_prefactor_over_the_top_at_300_°C_per_s": "4.8e+10", "log10_rate_constant_per_s": {"rev-vdW-DF2": [-0.8, 1.2, 2.6], "r²SCAN+rVV10": [-1.2, 0.9, 2.3], "optB88-vdW": [-1.7, 0.4, 1.9], "RPBE": [-8.7, -5.4, -3.0], "range": [7.9, 6.6, 5.6], "range_without_RPBE": [0.9, 0.8, 0.7]}}, "backward": {"rev-vdW-DF2_zero_point_change_to_the_top_eV": -0.06, "rev-vdW-DF2_prefactor_over_the_top_at_300_°C_per_s": "2.1e+12", "log10_rate_constant_per_s": {"rev-vdW-DF2": [6.8, 7.8, 8.4], "r²SCAN+rVV10": [6.4, 7.5, 8.2], "optB88-vdW": [6.6, 7.6, 8.3], "RPBE": [6.2, 7.3, 8.0], "range": [0.6, 0.5, 0.4], "range_without_RPBE": [0.4, 0.3, 0.2]}}}, "in_rev-vdW-DF2": {"apart": {"Ir(Cp)*": "Ir to 3 Ir", "Ir*": "Ir to 3 Ir", "(Cp)*": "C to 1 Ir (×5)"}, "along_the_path": {"before": {"eV_against_the_top_on_the_structures_mesh": -0.45, "parting_Ir1–C4_Å": 2.04, "bonded": "Ir to 3 Ir; C to 1 Ir (×4)"}, "top": {"eV_against_the_top_on_the_structures_mesh": 0.0, "parting_Ir1–C4_Å": 2.44, "bonded": "Ir to 3 Ir; C to 1 Ir (×5)"}, "after": {"eV_against_the_top_on_the_structures_mesh": -0.11, "parting_Ir1–C4_Å": 3.07, "bonded": "Ir to 3 Ir; C to 1 Ir (×5)"}}, "at_the_top": {"bonds_to_the_slab_Å": {"Ir1–Ir(s)": [2.46, 2.46, 2.6], "C2–Ir(s)": [2.19], "C4–Ir(s)": [2.25], "C6–Ir(s)": [2.16], "C8–Ir(s)": [2.13], "C10–Ir(s)": [2.22]}, "own_bonds_Å": {"Ir1–C4": 2.44, "C2–C4": 1.5, "C4–H5": 1.15, "C4–C6": 1.46, "C6–C8": 1.5, "C2–C10": 1.44, "C8–C10": 1.49}, "bader_charge_e": -0.21, "bader_charges_e": {"Ir1": -0.03, "C2": -0.07, "C4": -0.14, "C6": -0.08, "C8": -0.08, "C10": -0.08}, "work_function_eV": {"clean": 5.75, "with_it": 4.54}, "d_band_centre_of_the_bonded_atoms_when_clean_eV": -2.13, "largest_move_of_a_slab_atom_Å": 0.22, "wavenumbers_cm-1": "36i 94 126 158 168 197 327 387 422 561 613 714 747 817 835 855 879 917 919 927 965 1034 1081 1181 1230 1242 1305 1323 2370 3016 3074 3078 3094", "structure_Å": "Ir1 0.00 0.00 1.93; C2 -2.14 2.41 2.26; H3 -2.77 1.63 2.69; C4 -0.65 2.32 2.29; H5 -0.11 1.64 3.04; C6 -0.14 3.69 2.19; H7 0.81 3.99 2.64; C8 -1.29 4.65 2.12; H9 -1.24 5.54 2.75; C10 -2.51 3.80 2.20; H11 -3.46 4.19 2.58; Ir(s) 0.03 -1.87 0.12; Ir(s) -1.43 0.44 -0.03; Ir(s) 1.51 0.49 0.05; Ir(s) -2.73 2.86 0.20; Ir(s) 0.07 2.84 0.22; Ir(s) -1.32 5.25 0.07"}}, "run_times": ["a search for a fragment's poses with the learned potential PET-MAD (107 atoms): 522 s on 16 vCPUs (AMD EPYC).", "a search for a step's saddles with the learned potential PET-MAD (107 atoms): 3,007 s on 16 vCPUs (AMD EPYC).", "rev-vdW-DF2 search for a saddle and its ends in our DFT code, with the learned potential PET-MAD choosing the steps (107 atoms): 3,051 s on 16 vCPUs (AMD EPYC).", "rev-vdW-DF2 relaxation of a slab in our DFT code (96 atoms): 58 s on 16 vCPUs (AMD EPYC).", "rev-vdW-DF2 single point on a slab in our DFT code, with a search for lower electronic states, 3 runs (96 to 107 atoms): 37 to 732 s each on 16 vCPUs (AMD EPYC).", "r²SCAN+rVV10 single point on a slab in our DFT code, with a search for lower electronic states, 2 runs (96 to 107 atoms): 276 to 436 s each on 16 vCPUs (AMD EPYC).", "optB88-vdW single point on a slab in our DFT code, with a search for lower electronic states, 2 runs (96 to 107 atoms): 70 to 123 s each on 16 vCPUs (AMD EPYC).", "RPBE single point on a slab in our DFT code, with a search for lower electronic states, 2 runs (96 to 107 atoms): 52 to 110 s each on 16 vCPUs (AMD EPYC).", "searches for saddles and their ends with a learned potential, and not DFT (107 atoms): 18 s on one shared H100.", "rev-vdW-DF2 force constants of an adsorbate by finite differences in our DFT code, 2 runs (107 atoms): 1,293 to 1,356 s each on 16 vCPUs (AMD EPYC)."]}